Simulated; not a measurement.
{"formula": "BaTi2O5", "space_group": "Pnma", "property": "core-level binding energy in X-ray photoemission", "of": {"line": "O 1s"}, "method": {"name": "HSE06 without the valence electrons' spin–orbit coupling, with a core electron taken out of one atom in a supercell of 96 atoms, and the valence electrons relaxed (ΔSCF)", "program": "dft", "known_error": "In our tests without moments, this calculation in HSE06 missed 25 measured lines of B to Ti by 0.45 eV on average, mostly on the low side."}, "notes": ["The hole leaves the supercell charged. The DFT code adds 0.42 eV for its periodic images, with the electrons' permittivity of 4.3 to 4.4 that it gives in r²SCAN.", "Counted from the valence band's top, an energy tells as much of that top as of the atom's charge, and a spectrum that is counted from the Fermi level would lie higher.", "The sites of O are numbered as the structure lists them, and a value without a site is the mean over its atoms.", "The energies are the calculation's own, with no measured line to set their scale. In the supercell, the DFT code's search for a lower state of the electrons was off. Satellites, vibrations and surfaces are left out.", "The remaining notes are on the crystal's structure and ground state.", "In a wide-gap oxide of Ti, V, Nb, Ta, Mo or W, the gap in r²SCAN is typically 0 to 15% below the measured edge of absorption, by our tests."], "values": {"binding_energy_from_the_valence_band_top_eV": 526.26, "binding_energy_from_the_valence_band_top_by_site_eV": {"O1": 525.97, "O2": 526.49, "O3": 526.35, "O4": 526.44, "O5": 526.04}, "counted_from": "the valence band's top"}, "structure": {"cell": {"a": 10.304, "b": 3.919, "c": 10.913}, "sites": [["Ba", "4c", 0.05, 0.25, 0.177], ["Ti", "4c", 0.1468, 0.25, 0.5923], ["Ti", "4c", 0.2662, 0.25, 0.8974], ["O", "4c", 0.0996, 0.25, 0.9246], ["O", "4c", 0.1992, 0.25, 0.417], ["O", "4c", 0.2654, 0.25, 0.7201], ["O", "4c", 0.3258, 0.25, 0.0694], ["O", "4c", 0.4893, 0.25, 0.8508]], "relaxed_in": "r²SCAN", "starting_structure": "a calculated one from the Materials Project"}, "ground_state": {"method": "r²SCAN", "program": "dft", "energy_above_hull_meV_per_atom": 1, "magnetic_order": "none"}, "notes_on_the_results": {"notes": ["The same calculation in plain r²SCAN gives a mean of 527.63 eV. Part of that difference is the core's own, and alike in all of the element's crystals."]}, "run_times": {"this_property": ["HSE06 single point (32 atoms, 12 k-points): 16 s on 16 vCPUs (AMD EPYC).", "r²SCAN DFPT permittivity and Born charges with their ground state (32 atoms, 24 k-points, further k-points of its own for the field's response): 19 s on 16 vCPUs (AMD EPYC).", "pydefect, image-charge correction: 1 s on 4 vCPUs (AMD EPYC).", "HSE06 ΔSCF core-level binding energy from a ground state and a spin-polarised core-hole run, 5 runs (96 atoms, 4 k-points): 35 to 45 min each on 32 vCPUs (AMD EPYC), summing to 3.2 h.", "r²SCAN single point (32 atoms, 12 k-points): 8 s on 4 vCPUs (AMD EPYC).", "r²SCAN ΔSCF core-level binding energy from a ground state and a spin-polarised core-hole run, 5 runs (96 atoms, 4 k-points): 71 s to 2.4 min each on 16 vCPUs, summing to 8.2 min.", "Together these used 105 vCPU-hours."]}}